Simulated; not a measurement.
{"formula": "Sr2GaTaO6", "space_group": "I4/m", "property": "point defect", "of": {"defect": "F on O's site", "site": ["O", "8h", 0.2222, 0.2777, 0]}, "method": {"name": "r²SCAN supercell at one k-point, searched from several starting structures in PBEsol, corrected for its size, and set against HSE06's band edges", "program": "VASP 6.6.1, with our DFT code for the band edges and the permittivity, and pydefect 0.10.1 for the correction", "known_error": "Twenty donors' levels were 0.15 eV from measured ones on average, but the seven deeper than 0.1 eV were 0.4 off and the worst 1.4; formation energies were 0.5 eV off for Schottky and Frenkel pairs, nearly all in halides, and a like calculation of neutral oxygen vacancies was 0.8 eV off."}, "notes": ["Only the nearest neighbours are listed, so longer bonds may be left out. In such a compound of Ta, HSE06's gap may be too wide as well as too narrow, and the levels' depths err with it. The edges' error also passes into the formation energies of charged states, and of those with a shallow or localised carrier.", "The remaining notes are on the crystal's structure and ground state.", "In a wide-gap oxide of Ti, V, Nb, Ta, Mo or W, the gap in r²SCAN is typically 0 to 15% below the measured edge of absorption, by our tests.", "With spin–orbit coupling a gap in r²SCAN is usually too narrow, so it needn't be nearer the real one than the gap without."], "structure": {"cell": {"a": 5.561, "c": 7.927}, "sites": [["Sr", "4d", 0, 0.5, 0.25], ["Ga", "2a", 0, 0, 0], ["Ta", "2b", 0, 0, 0.5], ["O", "4e", 0, 0, 0.2503], ["O", "8h", 0.2222, 0.2777, 0]], "relaxed_in": "r²SCAN", "starting_structure": "a measured one from the Crystallography Open Database"}, "values": {"host_band_gap_eV": 5.66, "stable_charges": [1, 0], "further_charges_may_be_stable": true, "transition_levels": [{"charges": "+1/0", "above_valence_band_eV": 4.66, "below_conduction_band_eV": 1.0, "kind": "electron localised at the defect"}], "formation_energy_with_fermi_level_at_valence_band_top_eV": {"+1": -2.54, "0": 2.12, "-1": 8.23, "-2": 13.45, "-3": 19.11}, "formation_energy_with_fermi_level_in_mid_gap_eV": 0.29, "growth_for_these_energies": {"favours_the_defect": "most", "chemical_potentials_from_elements_at_0_K_eV": {"F": -4.69, "O": -3.54}, "in_equilibrium_with": ["elemental Ga", "solid SrF₂ from the Materials Project", "solid GaO from our own calculations", "solid Sr₂Ta₂O₇ from the Materials Project"]}, "unpaired_electrons": {"+1": 0, "0": 1}, "capture_of_a_carrier": {"charge_before": 0, "captures": "hole", "zero_phonon_line_eV": 4.66, "relaxation_energy_eV": 1.1, "mean_phonon_energy_meV": 80, "huang_rhys_factor": 13.7, "classical_barrier_to_nonradiative_capture_eV": 2.88, "emission_peak_if_radiative_eV": 3.56, "emission_width_at_300_K_eV": 0.73}}, "ground_state": {"method": "r²SCAN", "program": "our DFT code", "energy_above_hull_meV_per_atom": 0, "magnetic_order": "none"}, "notes_on_the_results": {"notes": ["Charges from +1 to −3 were calculated, in a supercell of 60 atoms whose images lie 9.6 Å apart. There, at one mean-value k-point, away from Γ, VASP relaxed 22 defect structures with PBEsol, and then, with r²SCAN, the best at each charge that the defect held. A relaxation stops, often at its first step in the second functional, once it is predicted to gain under 4 meV more in the first or 8 meV in the second, and that gain is counted. One that runs out of steps may have up to 50 meV left. The size correction (after Kumagai and Oba) uses a static permittivity of 25 to 27 by axis. Of two sites it is on the one that is lowest at a charge of +1, by 0.05 eV in PBEsol. Its other charges were started only there, and on another site its levels may differ.", "Aligned by the mean electrostatic potential, HSE06's valence-band top lies 0.76 eV below r²SCAN's, and its conduction-band bottom 0.32 eV above r²SCAN's, whose gap is 4.59 eV with the supercell's settings. These values leave out spin–orbit coupling, which narrows the ground state's gap by 0.11 eV. Unless it is said below, a deep level stays put while those edges move, so its depth changes by that edge's shift.", "At the level (+1/0) the electron is localised on a single Ta (one with 1 F and 5 O neighbours). Its energy is taken from the orbital that it fills, in the distorted cell with that orbital empty, since r²SCAN would spread it out, and moves with the conduction-band bottom from r²SCAN to HSE06. It isn't known whether the defect can turn negative, since no starting structure put a second electron into the first one's distortion.", "At a charge of +1, it has 1 Ga at 2.07 Å, 1 Ta at 2.16 Å and 3 Sr at 2.60 to 2.88 Å, where O had 1 Ga at 1.98 Å, 1 Ta at 1.98 Å and 3 Sr at 2.64 to 2.95 Å. At a charge of 0 the defect has the localised electron. 75% of its orbital is on one Ta, with 6% on one O nearby. The Ta's 5 bonds to O, of 1.87 to 1.97 Å, lengthen by between 0.00 and 0.10 Å, and its bond to F, of 2.16 Å, hardly changes.", "At a charge of −1 it or the atoms near it can rearrange, but the best such structure that was found misses being stable by 0.45 eV where it comes nearest: it has 1 Ta at 2.07 Å, 1 O at 2.31 Å, 2 Sr at 2.34 Å and 1 Ga at 2.50 Å, where O had 1 Ga at 1.98 Å, 1 Ta at 1.98 Å and 2 Sr at 2.64 Å, and lies 1.2 Å off the site.", "At a charge of 0 the defect can capture a hole from the valence-band top, which frees 4.66 eV. The atoms then move, by 2.2 amu^½ Å in mass-weighted distance, and give 1.10 eV to phonons, so the emission peaks at 3.56 eV. Of that relaxation, 0.41 eV is the correction for the cell's size, mostly for the ions' polarisation beyond it. The motion and its forces are only those within the cell. By the forces that set off that motion, the phonons' mean energy is 80 meV, and so the Huang–Rhys factor is 14. That makes the band 0.70 eV wide at half its height in the cold, and 0.73 eV at 300 K. The two states' parabolas cross 2.9 eV up, which is the classical barrier to capture without light. Any error in HSE06's gap passes into these energies. Stiff modes rule the phonons' mean energy, so the Huang–Rhys factor is a lower bound. The hole is taken from its band's edge, though by this method it first traps itself in this crystal, by 0.38 eV, which would lower the zero-phonon line by as much. In our tests in GaN, this method's emission peaks were 0.15 to 0.9 eV too low.", "By this method an electron also traps itself in the perfect crystal, by 0.56 eV, so no more than the rest of its depth binds it to the defect.", "F₂ and O₂ are taken as no richer than at 1000 K and 1 bar, and all else is at 0 K. With the Fermi level less than 2.54 eV above the valence-band top its energy is below zero, so it would form until it had pushed the Fermi level back."]}, "run_times": {"this_property": ["Our DFT code, HSE06 single point with band energies (10 atoms, 4×4×4 k-mesh, bands at 3 k-points): 24 s on 16 vCPUs (AMD EPYC).", "Our DFT code, r²SCAN single point with band energies (10 atoms, 6×6×6 k-mesh, bands at 4 k-points): 11 s on 4 vCPUs (AMD EPYC).", "Our DFT code, r²SCAN DFPT Γ-point phonons, permittivity and Born charges with their ground state (10 atoms, 4×4×4 k-mesh, further k-points of its own for the field's response): 21 s on 16 vCPUs (Intel Xeon).", "pydefect, finite-size charge corrections, 26 runs: 2 to 4 s each on 4 vCPUs (AMD EPYC), summing to 70 s.", "Its runs, timed or not, include those on the perfect crystal, and any on an element, but not those behind its hull of competing phases."]}}